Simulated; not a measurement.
{"formula": "ScPd2Ga", "space_group": "Fm-3m", "property": "surface energy and work function", "of": {"face": "(1 1 1)", "termination": "half a plane of Ga, with Pd at 0.91 Å beneath it as cut"}, "method": {"name": "r²SCAN on a slab", "program": "dft", "known_error": "In our r²SCAN tests, work functions were 0.2 eV too low on average and up to 0.7 (37 faces of 16 crystals), and five elements' mean surface energies within 21% of measurement; compounds' are untested."}, "notes": ["The surface stress is rough: in our test on one face of a metal, it went from 0.8 to 1.9 N/m with the mesh and the thickness.", "The cut leaves half of one plane on each side, and a face that ends in a whole plane can have very different values.", "The cut breaks 23.0 Pd–Ga (2.74 Å), 17.3 Pd–Pd (3.17 Å), 17.3 Sc–Ga (3.17 Å) and 11.5 Sc–Pd (2.74 Å) bonds per nm², for the two new faces together.", "The slab is bare and stoichiometric. A learned potential (PET-OMat) chose its cut and starting positions, from which r²SCAN relaxed it. A reconstruction may have been missed, and no other thickness was tried."], "caution": "The crystal's structure or ground state is in some doubt; see the notes after the results.", "structure": {"cell": {"a": 6.336}, "sites": [["Sc", "4a", 0, 0, 0], ["Pd", "8c", 0.25, 0.25, 0.25], ["Ga", "4b", 0.5, 0.5, 0.5]], "relaxed_in": "r²SCAN", "starting_structure": "a measured one from the Crystallography Open Database", "slab": {"atoms": 32, "thickness_A": 14.6, "surface_cell": {"a": 4.48, "b": 7.76, "gamma": 90.0}}}, "values": {"surface_energy_J_per_m2": 1.58, "work_function_eV": 4.64, "tensile_surface_stress_averaged_over_directions_N_per_m": 0.0, "outer_atoms_move_out_from_slab_middle_A": {"Ga": -0.29}}, "ground_state": {"method": "r²SCAN", "program": "dft", "energy_above_hull_meV_per_atom": 0, "magnetic_order": "none"}, "notes_on_the_results": {"notes": ["Another cut of this face gives 1.5 J/m², as the mean of its two sides.", "Another cut of this face gives 1.51 J/m², as the mean of its two sides.", "The remaining notes are on the crystal's structure and ground state.", "Learned potentials relaxed some other structures of this formula and put them higher, and DFT didn't calculate them, so one may still be lower."]}, "run_times": {"this_property": ["The learned potential PET-OMat, first guess at the structure, which DFT may not use (4 atoms): 10 s on 4 vCPUs (AMD EPYC).", "The learned potential PET-OMat, screening and relaxations of candidate slabs, 3 runs (at most 112 atoms): from 31 s (1 face) to 88 s (8 faces) on 16 vCPUs (Intel Xeon), summing to 2.5 min.", "r²SCAN relaxation in a fixed cell, 6 runs (cell with vacuum): from 18 s (16 atoms, 81 k-points, 5 steps) to 64 s (40 atoms, 45 k-points, 5 steps) on 16 vCPUs (AMD EPYC), summing to 4.2 min.", "r²SCAN single point, 8 runs: from 17 s (16 atoms, 169 k-points, cell with vacuum) to 86 s (32 atoms, 91 k-points, cell with vacuum) on 16 vCPUs (AMD EPYC), summing to 5.0 min.", "r²SCAN single point, 3 runs (4 atoms): from 37 s (3,549 k-points) to 71 s (3,393 k-points) on 4 vCPUs (AMD EPYC), summing to 2.5 min.", "Together these used 3.3 vCPU-hours.", "These runs were for 6 cuts of its faces together."]}}